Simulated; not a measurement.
{"material": "amorphous In₆₆Sn₂₀Mg₁₄ oxide", "family": "amorphous oxide semiconductors", "design": {"base": "In", "second": "Mg", "second_percent": 14, "third": "Sn", "third_percent": 20, "fourth": null, "fourth_percent": 0}, "nominal_atomic_percent": {"In": 26.09, "Mg": 5.53, "O": 60.47, "Sn": 7.91}, "method": "One cell of this glass, which learned potentials quenched from the melt and DFT then relaxed. One cell's values scatter about the glass's. Springs kept the hot anions from pairing. So fast a quench leaves more disorder than a real glass has, and the composition may really crystallise or unmix. VASP then calculated the cells in r²SCAN+rVV10 at one k-point, without spin. A cell counts as relaxed if no force is over 0.15 eV/Å. A learned potential proposes how the ions follow a strain or a field, and directions in which it slides are pinned. That can leave one cell's modulus a fifth too high. The moduli are Voigt's averages, an upper bound. Neighbours are counted within 1.32 times the cation's usual distance to its three nearest anions, and their means are over the cations. The mean bond length averages each kind of bond's median. The formation energy is from the elements' crystals and molecules, whose runs had their own cutoff and k-meshes, with no correction. The electrons' responses are plain r²SCAN's. ε∞ is from our DFT code, by perturbation theory on a 3×3×3 mesh, with the cells as VASP had relaxed them. The ions' part of κ is VASP's, with Born charges from a finite field at one k-point. The spectrum is VASP's, of independent electrons on a 3×3×3 mesh, with the empty bands raised by HSE06's shift. Tauc's line is fitted where α is 30,000 to 200,000 per cm, and no gap is given where it ends well below the cells' lowest transitions. The index is at 633 nm, from our DFT code's ε∞, with that spectrum's dispersion.", "check_against_measurements": {"summary": "Against measurements on dense films and bulk glasses of oxides and oxynitrides, this method's mean error, and its root-mean-square error in a change, were: density 1% low and 5% (45 cases); Young's modulus 18% low and 21% (29 cases); index 1% high and 3% (34 cases); dielectric constant κ 3% low and 37% (76 cases); Tauc gap 13% low and 23% (31 cases, and 1 with no value). Over amorphous materials of all sorts, they were 1% high and 2% for 50 bond lengths, and 1% high and 13% for 53 coordination numbers. No formation energy or thermal conductivity was compared. Those cases had ε∞ from VASP's finite field at one k-point, so the index and κ with our DFT code's ε∞ haven't been compared with measurements.", "properties": {"density": {"bar": "met", "least_change_taken_as_resolved": "12%"}, "Young's modulus": {"bar": "missed, with an error in a change of 21% (23% among films), against a bar of 11% and 64% for predicting no change", "least_change_taken_as_resolved": "26%"}, "refractive index": {"bar": "missed, with an error in a change of 4.1% among films, against a bar of 3.5% and 19% for predicting no change", "least_change_taken_as_resolved": "7%"}, "dielectric constant κ": {"bar": "missed, with an error in a change of 37% (45% among films), against a bar of 15% and 90% for predicting no change", "least_change_taken_as_resolved": "57%"}, "mean bond length": {"bar": "missed, with an error in a change of 2.7% among films, against a bar of 2% and 22% for predicting no change", "least_change_taken_as_resolved": "4%"}, "mean coordination number": {"bar": "missed, with an error in a change of 13% (15% among films), against a bar of 10% and 69% for predicting no change", "least_change_taken_as_resolved": "17%"}}}, "atoms_in_the_cell": {"In": 26, "Mg": 5, "O": 60, "Sn": 8}, "density_g_per_cm3": 6.527, "youngs_modulus_gpa": 108.461, "mean_coordination": 5.692, "mean_bond_length_angstrom": 2.142, "formation_energy_ev_per_atom": -1.879, "static_dielectric_constant": 16.971, "refractive_index": 2.156, "bulk_modulus_gpa": 96.989, "shear_modulus_gpa": 41.283, "electronic_dielectric_constant": 4.361, "hse06_gap_between_levels_at_gamma_ev": 2.188, "failures": [], "structure_from_the_learned_potential": {"cubic_cell_side_angstrom": 10.838, "positions_angstrom": {"In": [[6.247, 8.67, 1.383], [9.974, 2.627, 9.372], [0.927, 8.646, 8.526], [3.767, 3.499, 9.681], [4.939, 5.205, 6.439], [0.288, 10.544, 0.541], [1.873, 4.171, 7.049], [6.864, 3.804, 9.517], [7.47, 3.273, 4.108], [9.907, 8.361, 2.802], [4.119, 9.297, 7.006], [8.848, 5.072, 1.537], [6.126, 0.264, 4.158], [7.289, 6.442, 4.586], [9.602, 0.79, 3.793], [4.133, 6.879, 9.425], [2.76, 10.59, 4.068], [5.655, 2.47, 1.639], [1.762, 7.424, 5.666], [9.293, 5.634, 8.362], [3.219, 4.533, 4.022], [9.071, 9.208, 6.1], [7.992, 1.377, 6.877], [9.439, 7.976, 10.624], [4.617, 1.853, 6.746], [2.055, 7.477, 2.026]], "Mg": [[9.946, 6.492, 5.352], [4.739, 7.82, 4.052], [6.768, 7.133, 7.477], [5.622, 0.942, 9.67], [8.199, 0.753, 0.946]], "O": [[2.881, 9.401, 2.344], [5.429, 2.718, 8.522], [2.849, 2.462, 7.985], [3.797, 1.518, 10.516], [5.249, 4.289, 0.065], [4.382, 0.187, 8.199], [8.422, 3.056, 8.108], [4.356, 0.989, 2.657], [3.807, 3.508, 5.79], [5.211, 10.176, 0.25], [10.826, 4.736, 0.997], [9.69, 0.143, 7.015], [0.726, 7.359, 3.771], [1.633, 0.974, 1.693], [0.709, 0.068, 4.684], [5.283, 7.069, 0.38], [9.128, 2.486, 5.218], [8.833, 7.872, 4.484], [8.385, 6.177, 6.605], [5.377, 8.401, 8.552], [7.791, 9.559, 0.143], [7.227, 0.428, 8.638], [5.733, 9.334, 3.274], [0.194, 4.314, 8.648], [1.95, 3.509, 0.001], [2.751, 7.843, 7.922], [1.921, 10.34, 7.36], [1.009, 2.609, 5.84], [7.031, 4.27, 2.112], [0.351, 5.149, 5.863], [2.803, 5.165, 8.786], [6.422, 1.887, 5.602], [10.817, 8.023, 6.623], [9.544, 10.393, 2.117], [8.054, 7.459, 9.13], [6.253, 6.901, 2.842], [7.278, 1.528, 2.81], [0.611, 1.343, 8.643], [0.356, 8.439, 1.152], [5.691, 5.601, 8.314], [10.833, 6.809, 9.419], [5.615, 7.167, 5.763], [7.327, 9.006, 7.043], [4.418, 3.895, 2.505], [8.701, 7.154, 1.531], [8.594, 4.723, 10.199], [2.937, 5.76, 5.801], [3.248, 8.719, 5.111], [6.25, 4.686, 4.892], [2.505, 6.6, 0.163], [1.44, 3.858, 3.275], [10.312, 9.614, 9.629], [2.193, 10.149, 10.356], [10.126, 2.587, 2.861], [4.294, 0.197, 5.443], [8.146, 10.677, 4.882], [6.867, 1.953, 0.054], [9.129, 5.037, 3.871], [3.639, 6.421, 2.971], [10.079, 1.679, 0.35]], "Sn": [[0.813, 2.855, 1.544], [10.644, 3.725, 4.539], [7.161, 9.34, 9.015], [1.185, 5.316, 10.2], [5.269, 5.554, 1.725], [3.516, 0.009, 1.072], [2.559, 0.723, 8.973], [0.622, 0.839, 6.612]]}}, "structure_relaxed_by_dft": {"cubic_cell_side_angstrom": 10.847, "positions_angstrom": {"In": [[6.266, 8.673, 1.383], [9.987, 2.643, 9.38], [0.929, 8.653, 8.523], [3.764, 3.491, 9.686], [4.948, 5.18, 6.459], [0.29, 10.561, 0.532], [1.868, 4.173, 7.063], [6.859, 3.832, 9.525], [7.471, 3.266, 4.097], [9.899, 8.379, 2.8], [4.149, 9.282, 7.01], [8.853, 5.094, 1.541], [6.141, 0.251, 4.151], [7.297, 6.435, 4.597], [9.632, 0.792, 3.787], [4.144, 6.882, 9.443], [2.771, 10.575, 4.098], [5.649, 2.461, 1.633], [1.766, 7.407, 5.665], [9.308, 5.654, 8.373], [3.214, 4.529, 4.029], [9.073, 9.224, 6.083], [7.997, 1.416, 6.896], [9.451, 7.998, 10.631], [4.626, 1.833, 6.748], [2.045, 7.485, 2.034]], "Mg": [[9.96, 6.505, 5.338], [4.742, 7.81, 4.057], [6.777, 7.138, 7.485], [5.628, 0.942, 9.681], [8.204, 0.764, 0.943]], "O": [[2.856, 9.413, 2.353], [5.435, 2.723, 8.52], [2.847, 2.453, 7.983], [3.804, 1.517, 10.528], [5.238, 4.301, 0.065], [4.385, 0.171, 8.215], [8.428, 3.088, 8.117], [4.342, 0.998, 2.68], [3.819, 3.482, 5.781], [5.217, 10.201, 0.29], [10.836, 4.753, 0.996], [9.681, 0.159, 7.004], [0.718, 7.369, 3.777], [1.625, 0.991, 1.683], [0.721, 0.079, 4.696], [5.288, 7.073, 0.388], [9.13, 2.494, 5.223], [8.835, 7.873, 4.48], [8.403, 6.187, 6.606], [5.397, 8.402, 8.573], [7.799, 9.574, 0.132], [7.227, 0.435, 8.635], [5.726, 9.334, 3.27], [0.198, 4.327, 8.649], [1.949, 3.511, 0.001], [2.769, 7.855, 7.947], [1.921, 10.349, 7.365], [0.98, 2.623, 5.863], [7.039, 4.273, 2.11], [0.359, 5.169, 5.863], [2.813, 5.171, 8.794], [6.431, 1.867, 5.599], [10.831, 8.043, 6.624], [9.558, 10.413, 2.099], [8.083, 7.473, 9.118], [6.244, 6.89, 2.862], [7.274, 1.526, 2.798], [0.611, 1.346, 8.66], [0.349, 8.448, 1.151], [5.71, 5.601, 8.334], [0.011, 6.824, 9.431], [5.614, 7.158, 5.783], [7.327, 9.014, 7.032], [4.434, 3.887, 2.529], [8.687, 7.177, 1.527], [8.598, 4.743, 10.211], [2.946, 5.745, 5.821], [3.255, 8.704, 5.114], [6.278, 4.672, 4.929], [2.514, 6.601, 0.176], [1.435, 3.856, 3.278], [10.325, 9.632, 9.625], [2.199, 10.158, 10.374], [10.119, 2.603, 2.856], [4.318, 0.163, 5.46], [8.166, 10.658, 4.83], [6.87, 1.968, 0.043], [9.144, 5.053, 3.87], [3.629, 6.417, 2.975], [10.089, 1.699, 0.352]], "Sn": [[0.804, 2.863, 1.542], [10.646, 3.733, 4.544], [7.181, 9.352, 9.008], [1.192, 5.325, 10.212], [5.267, 5.551, 1.733], [3.506, 0.016, 1.091], [2.564, 0.713, 8.981], [0.617, 0.843, 6.629]]}}, "run_times": ["r²SCAN response to a field in our DFT code, 4 runs (99 to 101 atoms): 26 to 29 s each on one H100."]}